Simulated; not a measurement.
{"conductor": "NiSi2 (fluorite)", "space_group": "Fm-3m (225)", "shape": "a free-standing (111) film with both faces ending in Si that, as cut, lies 0.78 Å above the next layer, of Ni", "atoms_in_the_bare_cut's_repeat": "Ni4Si8", "cover_on_the_upper_face": "H", "nominal_thickness_nm_at_r²SCAN's_lattice": 1.24, "series": ["The (111) films of NiSi2 (fluorite) with both faces ending in Si that, as cut, lies 0.78 Å above the next layer, of Ni, with H on the upper face", "Covers on the 1.24 nm (111) film of NiSi2 (fluorite) with both faces ending in Si that, as cut, lies 0.78 Å above the next layer, of Ni"], "about": "The ballistic conductance counts the channels that are open along the current, with the atoms at rest. It's the most that this perfect periodic structure could pass, with ideal contacts, and isn't a resistivity: a real line conducts far less once it's longer than a mean free path, and roughness can scatter its surface's states most.", "method": "Plane-wave PAW DFT in VASP, in r²SCAN, PBEsol and RPBE, at 450 eV, with the datasets H, Si and Ni, about 13 Å of vacuum and no dipole correction. The structure is r²SCAN's, and in PBEsol and RPBE it's scaled evenly to that method's own bulk volume, without being relaxed again. The self-consistent run, which gives the work function, has a Gaussian smearing of 0.06 eV, and k-points that span 60 Å or more. In its fixed potential we took the bands and their slopes at 637 k-points in r²SCAN, on a mesh that is 3 times as fine near the Fermi level. Our own script then continued each level linearly across its cell of that mesh, found the chemical potential at 300 K, and averaged the number of open channels over the electrons' energies. The bulk's values are calculated likewise, along the same direction. The nominal thickness is that of a layer that holds the conductor's atoms at the bulk's mean volume for an atom. The adsorption energy is over the bare film and half of a molecule of H2, at 0 K and with no zero-point energy, so a negative one binds. 1 fΩ m² is 10⁻¹⁵ Ω m², and one quantum is 77.5 µS.", "structure_found_by": "It's a flat cut through the crystal. It keeps r²SCAN's bulk lattice along its plane, in the shortest repeat. PBEsol relaxed all its atoms, both as cut and from a shaken start with no symmetry. The shaken one ended no lower, to within 5 meV, so r²SCAN then relaxed the other. Longer repeats and other packings weren't searched, so it needn't be the lowest form, and a real film might reconstruct or break up. One H atom in each repeat was then set on the upper face at 6 places in turn, and the whole film was shaken and relaxed in PBEsol. Those ended up to 0.39 eV apart, and r²SCAN relaxed the lowest, in any symmetry that it nearly had and that cost it no energy. Other coverages, other orders and starts beneath the face weren't tried. The cover has one atom in each repeat of the bare film, or 8.0 per nm². It's perfectly ordered, so it changes the bands but scatters nothing. Its atoms lie 3.8 Å apart, in rows that are 3.3 Å apart and run at 60° to [10-1] and 30° to [1-21]. r²SCAN's relaxation has 0.1 eV of smearing, and k-points that span 40 Å or more. With those it also tried a start with parallel moments and one with mixed signs. No moment of 0.1 μB stayed that lowers the cell by 3 meV, so the final runs start with no spin.", "tests": "Our sums gave free electrons' exact conductance within 1% in one, two and three dimensions, but they can miscount at a node or a small gap, usually upwards, unless the mesh there is very fine. Several metals' bulk conductances are within about 1% of those that a second code, our DFT code, gave by another method, and CoSi's and CuAl2's within 3%. A finer mesh moved most tested bulks' by at most about 1%. In seven films, of Cu, Ru, Mo, NiAl, MoP, CoSi and NbAs, a cutoff of 600 eV, 5 Å more vacuum, denser k-points or a finer mesh for the bands moved r²SCAN's conductance by at most 1.1%, its excess energy by 0.4% and its work function by 0.03 eV (0.7%). ", "lab_check": "The conductance hasn't been checked against measurements. The work functions missed our check, on 24 clean faces of ten elements, in films of 1.5 nm or more, against Derry, Kern and Worth's recommended values (as arXiv:1902.07811 quotes them). On average r²SCAN's were 0.28 eV (5.9%) off, PBEsol's 0.20 eV (4.2%) and RPBE's 0.41 eV (8.7%), mostly too low, where our mark was 5%. Their changes between faces were 38 to 43% off, against a mark of 35%, though about 89% had the right sign.", "results": {"r²SCAN": {"ballistic_conductance_along": {"[10-1]": {"in_quanta_of_2e2_over_h_per_nm_of_width": 7.26, "per_area_of_the_cross_section_per_fOhm_m2": 0.452, "the_bulk's_per_fOhm_m2": 0.551, "over_the_bulk's": 0.821, "over_the_bare_film's": 0.924, "quanta_with_the_chemical_potential_shifted_by_eV": {"-0.2": 7.58, "-0.1": 7.37, "+0.1": 8.33, "+0.2": 8.92}, "conductivity_over_the_bulk's_if_all_states_had_one_lifetime": 0.872}, "[1-21]": {"in_quanta_of_2e2_over_h_per_nm_of_width": 7.34, "per_area_of_the_cross_section_per_fOhm_m2": 0.457, "the_bulk's_per_fOhm_m2": 0.572, "over_the_bulk's": 0.8, "over_the_bare_film's": 0.913, "quanta_with_the_chemical_potential_shifted_by_eV": {"-0.2": 7.7, "-0.1": 7.46, "+0.1": 8.33, "+0.2": 8.86}, "conductivity_over_the_bulk's_if_all_states_had_one_lifetime": 0.872}}, "density_of_states_at_the_chemical_potential_per_eV_and_atom_of_the_conductor": 0.199, "the_bulk's_density_of_states": 0.272, "mean_of_the_two_faces'_work_functions_eV": 4.65, "adsorption_energy_eV_per_atom": -0.36}, "PBEsol": {"lengths_scaled_by": 1.0016, "ballistic_conductance_along": {"[10-1]": {"in_quanta_of_2e2_over_h_per_nm_of_width": 8.13, "per_area_of_the_cross_section_per_fOhm_m2": 0.506, "the_bulk's_per_fOhm_m2": 0.584, "over_the_bulk's": 0.866, "over_the_bare_film's": 0.933, "quanta_with_the_chemical_potential_shifted_by_eV": {"-0.2": 7.9, "-0.1": 7.79, "+0.1": 8.92, "+0.2": 9.05}, "conductivity_over_the_bulk's_if_all_states_had_one_lifetime": 0.806}, "[1-21]": {"in_quanta_of_2e2_over_h_per_nm_of_width": 8.17, "per_area_of_the_cross_section_per_fOhm_m2": 0.508, "the_bulk's_per_fOhm_m2": 0.608, "over_the_bulk's": 0.835, "over_the_bare_film's": 0.92, "quanta_with_the_chemical_potential_shifted_by_eV": {"-0.2": 8.03, "-0.1": 7.86, "+0.1": 8.91, "+0.2": 9.03}, "conductivity_over_the_bulk's_if_all_states_had_one_lifetime": 0.806}}, "density_of_states_at_the_chemical_potential_per_eV_and_atom_of_the_conductor": 0.288, "the_bulk's_density_of_states": 0.29, "mean_of_the_two_faces'_work_functions_eV": 4.58, "adsorption_energy_eV_per_atom": -0.31}, "RPBE": {"lengths_scaled_by": 1.0172, "ballistic_conductance_along": {"[10-1]": {"in_quanta_of_2e2_over_h_per_nm_of_width": 8.15, "per_area_of_the_cross_section_per_fOhm_m2": 0.499, "the_bulk's_per_fOhm_m2": 0.595, "over_the_bulk's": 0.839, "over_the_bare_film's": 0.885, "quanta_with_the_chemical_potential_shifted_by_eV": {"-0.2": 8.01, "-0.1": 7.87, "+0.1": 8.74, "+0.2": 8.94}, "conductivity_over_the_bulk's_if_all_states_had_one_lifetime": 0.732}, "[1-21]": {"in_quanta_of_2e2_over_h_per_nm_of_width": 8.18, "per_area_of_the_cross_section_per_fOhm_m2": 0.501, "the_bulk's_per_fOhm_m2": 0.62, "over_the_bulk's": 0.807, "over_the_bare_film's": 0.876, "quanta_with_the_chemical_potential_shifted_by_eV": {"-0.2": 8.16, "-0.1": 7.97, "+0.1": 8.75, "+0.2": 8.89}, "conductivity_over_the_bulk's_if_all_states_had_one_lifetime": 0.732}}, "density_of_states_at_the_chemical_potential_per_eV_and_atom_of_the_conductor": 0.316, "the_bulk's_density_of_states": 0.3, "mean_of_the_two_faces'_work_functions_eV": 4.53, "adsorption_energy_eV_per_atom": -0.2}}, "agreement_on_the_conductance_per_area": {"[10-1]": {"range_across_methods_as_percent_of_their_mean": 11, "it_is": "below the bulk's in every method"}, "[1-21]": {"range_across_methods_as_percent_of_their_mean": 10, "it_is": "below the bulk's in every method"}}, "inside_the_film": {"about": "In r²SCAN. The shares of the conductance along [10-1] weigh each state by its projections on the atoms' spheres, which favour d orbitals.", "layers": 12, "spacings_of_the_top_layers_in_the_bulk_and_here_A": [[0.777, 0.859], [0.777, 0.512], [1.554, 1.707]], "the_cover": {"atoms_per_nm2": 8.0, "height_over_the_conductor's_highest_atom_A": 1.49, "bonds_within_1.25_times_its_shortest_A": {"Si": [1.49]}, "percent_of_the_conductance": 1.0}, "percent_of_the_conductance_by_layer_from_the_top": [["Si", 4.6], ["Ni", 14.5], ["Si", 2.7], ["Si", 4.0], ["Ni", 14.8], ["Si", 3.2], ["Si", 5.1], ["Ni", 13.6], ["Si", 4.0], ["Si", 3.2], ["Ni", 20.1], ["Si", 9.1]]}, "structure_in_r²SCAN": {"repeat_A": [[3.8064, 0.0, 0.0], [1.9032, 3.2965, 0.0]], "currents'_directions": {"[10-1]": [1.0, 0.0, 0.0], "[1-21]": [0.0, -1.0, 0.0]}, "atoms_A": [["Si", 3.822, 2.2, 7.627], ["Ni", 1.919, 1.101, 8.337], ["Si", 0.015, 0.002, 9.016], ["Si", 1.919, 1.101, 10.613], ["Ni", 0.015, 0.002, 11.389], ["Si", 3.822, 2.2, 12.141], ["Si", 0.015, 0.002, 13.726], ["Ni", 3.822, 2.2, 14.451], ["Si", 1.919, 1.101, 15.21], ["Si", 3.822, 2.2, 16.917], ["Ni", 1.919, 1.101, 17.429], ["Si", 0.015, 0.002, 18.288], ["H", 0.015, 0.002, 19.778]]}, "run_times": ["r²SCAN relaxation of a bulk crystal, in VASP, 2 runs (3 atoms): 15 to 37 s each on 16 vCPUs (Intel Xeon).", "r²SCAN bands of a bulk crystal, in VASP (3 atoms): 272 s on 32 vCPUs (AMD EPYC).", "PBEsol relaxation of a bulk crystal, in VASP, 2 runs (3 atoms): 10 to 131 s each on 16 vCPUs (AMD EPYC, Intel Xeon).", "PBEsol bands of a bulk crystal, in VASP (3 atoms): 109 s on 32 vCPUs (AMD EPYC).", "RPBE relaxation of a bulk crystal, in VASP, 2 runs (3 atoms): 12 to 18 s each on 16 vCPUs (AMD EPYC).", "RPBE bands of a bulk crystal, in VASP (3 atoms): 127 s on 32 vCPUs (AMD EPYC).", "PBEsol relaxation of a film, in VASP, 9 runs (12 to 13 atoms): 81 to 1,441 s each on 16 vCPUs (AMD EPYC, Intel Xeon).", "r²SCAN relaxation of a film, in VASP, 2 runs (12 to 13 atoms): 350 to 472 s each on 16 vCPUs (AMD EPYC).", "r²SCAN single point of a film, in VASP, 5 runs (12 to 13 atoms): 175 to 513 s each on 16 vCPUs (AMD EPYC).", "r²SCAN bands of a film, in VASP, 2 runs (12 to 13 atoms): 2,550 to 2,722 s each on 16 vCPUs (AMD EPYC, Intel Xeon).", "r²SCAN single point of a bulk crystal, in VASP (3 atoms): 130 s on 16 vCPUs (AMD EPYC).", "PBEsol bands of a film, in VASP, 2 runs (12 to 13 atoms): 1,003 to 1,490 s each on 16 vCPUs (AMD EPYC).", "PBEsol single point of a bulk crystal, in VASP (3 atoms): 58 s on 16 vCPUs (AMD EPYC).", "RPBE bands of a film, in VASP, 2 runs (12 to 13 atoms): 1,250 to 1,425 s each on 16 vCPUs (AMD EPYC, Intel Xeon).", "RPBE single point of a bulk crystal, in VASP (3 atoms): 33 s on 16 vCPUs (Intel Xeon).", "PBEsol relaxation of a film, in VASP, which ended unfinished (13 atoms): 1,497 s on 16 vCPUs (AMD EPYC).", "r²SCAN relaxation of a molecule, in VASP, 2 runs (2 atoms): 26 to 31 s each on 16 vCPUs (AMD EPYC).", "r²SCAN single point of a molecule, in VASP (2 atoms): 12 s on 16 vCPUs (AMD EPYC).", "PBEsol single point of a film, in VASP (12 atoms): 100 s on 16 vCPUs (AMD EPYC).", "PBEsol relaxation of a molecule, in VASP, 2 runs (2 atoms): 6 to 11 s each on 16 vCPUs (AMD EPYC, Intel Xeon).", "PBEsol single point of a molecule, in VASP (2 atoms): 7 s on 16 vCPUs (AMD EPYC).", "RPBE single point of a film, in VASP (12 atoms): 106 s on 16 vCPUs (Intel Xeon).", "RPBE relaxation of a molecule, in VASP, 2 runs (2 atoms): 6 to 25 s each on 16 vCPUs (AMD EPYC).", "RPBE single point of a molecule, in VASP (2 atoms): 8 s on 16 vCPUs (AMD EPYC)."]}